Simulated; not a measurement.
{"formula": "SrEuAu2Sb2", "space_group": "P-3m1", "property": "band gap", "method": {"name": "HSE06, without phonons or spin–orbit coupling", "program": "dft", "known_error": "In our tests HSE06 closed several narrow gaps, of up to 0.3 eV, and an optical one of 0.75 eV. A zero can also be false where the real crystal has a lower symmetry."}, "notes": ["The run keeps the crystal's symmetry, so it could miss a gap that needs orbitals or charges to order.", "The remaining notes are on the crystal's structure and ground state.", "r²SCAN can make the volume of a compound of divalent Eu 5% too small."], "caution": "The crystal's structure or ground state is in some doubt; see the notes after the results.", "structure": {"cell": {"a": 4.687, "c": 8.514}, "sites": [["Sr", "1a", 0, 0, 0], ["Eu", "1b", 0, 0, 0.5], ["Au", "2d", "1/3", "2/3", 0.2634], ["Sb", "2d", "1/3", "2/3", 0.7461]], "relaxed_in": "r²SCAN+rVV10", "starting_structure": "a calculated one from the Open Quantum Materials Database"}, "values": {"band_gap_eV": 0.0}, "ground_state": {"method": "r²SCAN+rVV10", "program": "dft", "energy_above_hull_meV_per_atom": 1, "band_gap_eV": 0.0, "band_gap_with_spin_orbit_eV": 0.0, "magnetic_order": "ferromagnetic", "kind_of_order_is_decided_in_this_method": false}, "notes_on_the_results": {"notes": ["The valence and conduction bands overlap, by at least 0.21 eV.", "Neither spin has a gap at the Fermi level in HSE06.", "The remaining notes are on the crystal's structure and ground state.", "The magnetic order is undecided, since the lowest states are too close to rank with confidence.", "r²SCAN puts europium's filled 4f states too high, which often closes a gap, and then makes its magnetic order unreliable. In that functional the crystal's electrons nearly fill whole bands, so the real one may well be a semiconductor.", "Spin–orbit coupling takes the ground state's density of states at the Fermi level from 0.11 to 0.14 per eV per atom.", "r²SCAN+rVV10 can choose the wrong magnetic order in a metal."]}, "run_times": {"this_property": ["HSE06 single point with band energies, 2 runs (6 atoms, 144 k-points, bands at 5 k-points, spin-polarised): 60 to 74 s each on 16 vCPUs (Intel Xeon).", "PBEsol+U single point, 2 runs (6 atoms, 18 k-points, spin-polarised): 6 s each on 4 vCPUs (Intel Xeon).", "PBEsol+U search for the lowest filling of the orbitals (6 atoms, 18 k-points, spin-polarised, light settings): 9 s on 4 vCPUs (Intel Xeon).", "Together these used 37 vCPU-minutes."]}}